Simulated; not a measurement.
{"formula": "La2ZnTiO6", "space_group": "P2_1/c", "property": "point defect", "of": {"defect": "Li on Zn's site"}, "method": {"name": "r²SCAN supercell at one k-point, searched from several starting structures in PBEsol, corrected for its size, and set against HSE06's band edges", "program": "VASP 6.6.1, with our DFT code for the band edges and the permittivity, and pydefect 0.10.1 for the correction", "known_error": "Twenty-four acceptors' levels were 0.26 eV from measured ones on average, and mostly too deep; formation energies were 0.5 eV off for Schottky and Frenkel pairs, nearly all in halides, and a like calculation of neutral oxygen vacancies was 0.8 eV off."}, "notes": ["Charges from +1 to −1 were calculated, in a supercell of 80 atoms whose images lie 11.1 Å apart. There, at one mean-value k-point, away from Γ, VASP relaxed ten defect structures with PBEsol, and then, with r²SCAN, the best at each charge that the defect held. A relaxation stops, often at its first step in the second functional, once it is predicted to gain under 4 meV more in the first or 8 meV in the second, and that gain is counted. One that runs out of steps may have up to 50 meV left. The size correction (after Kumagai and Oba) uses a static permittivity of 37 to 40 by axis.", "The remaining notes are on the crystal's structure and ground state.", "In a wide-gap oxide of Ti, V, Nb, Ta, Mo or W, the gap in r²SCAN is typically 0 to 15% below the measured edge of absorption, by our tests."], "caution": "Some of these results are doubtful; see the notes after them.", "values": {"host_band_gap_eV": 4.69, "stable_charges": [1, -1], "transition_levels": [{"charges": "+1/-1", "above_valence_band_eV": 0.4, "below_conduction_band_eV": 4.29}], "formation_energy_with_fermi_level_at_valence_band_top_eV": {"+1": 0.87, "-1": 1.67}, "formation_energy_with_fermi_level_in_mid_gap_eV": -0.67, "growth_for_these_energies": {"favours_the_defect": "most", "chemical_potentials_from_elements_at_0_K_eV": {"Li": -2.56, "Zn": -2.17}, "in_equilibrium_with": ["O₂ gas at 1000 K and 1 bar", "solid ZnO from the Materials Project", "solid La₂O₃ from the Materials Project", "solid LiLa₃Ti₂O₉ from the Materials Project"]}}, "structure": {"cell": {"a": 5.568, "b": 5.629, "c": 9.651, "beta": 125.17}, "sites": [["La", "4e", 0.2572, 0.0387, 0.7492], ["Zn", "2a", 0, 0, 0], ["Ti", "2d", 0.5, 0, 0.5], ["O", "4e", 0.1773, 0.0205, 0.2588], ["O", "4e", 0.2628, 0.7023, 0.0421], ["O", "4e", 0.3433, 0.2192, 0.0446]], "relaxed_in": "r²SCAN", "starting_structure": "a measured one from the Crystallography Open Database"}, "ground_state": {"method": "r²SCAN", "program": "our DFT code", "energy_above_hull_meV_per_atom": 0, "magnetic_order": "none"}, "notes_on_the_results": {"notes": ["Aligned by the mean electrostatic potential, HSE06's valence-band top lies 0.79 eV below r²SCAN's, and its conduction-band bottom 0.55 eV above r²SCAN's, whose gap is 3.35 eV with the supercell's settings. Unless it is said below, a deep level stays put while those edges move, so its depth changes by that edge's shift.", "The level (+1/−1) takes more than one electron at once (negative U), and there the charge 0 lies 0.21 eV higher with its hole self-trapped (and its self-interaction taken out).", "At a charge of −1, it has 6 O at 2.11 to 2.15 Å, where Zn had 6 O at 2.10 Å. At a charge of +1, it has 5 O at 1.88 to 2.12 Å, where Zn had 6 O at 2.10 Å (of which 1 O is now 2.31 Å away), and lies 0.3 Å off the site, and one O atom has moved 1.1 Å off its site, and two O have formed a bond of 1.50 Å.", "The following capture's numbers are only for information, and aren't settled, since one of its two states is never stable. At a charge of 0 the defect can capture an electron from the conduction-band bottom, which frees 4.50 eV. The atoms then move, by 2.9 amu^½ Å in mass-weighted distance, and give 1.13 eV to phonons, so the emission peaks at 3.36 eV. Of that relaxation, 0.31 eV is the correction for the cell's size, mostly for the ions' polarisation beyond it. The motion and its forces are only those within the cell. By the forces that set off that motion, the phonons' mean energy is 52 meV, and so the Huang–Rhys factor is 22. That makes the band 0.57 eV wide at half its height in the cold, and 0.65 eV at 300 K. The two states' parabolas cross 2.5 eV up, which is the classical barrier to capture without light. Any error in HSE06's gap passes into these energies. This capture is at the level (0/−1), 0.19 eV above the valence-band top and 4.50 eV below the conduction-band bottom. That isn't among the levels above, since the state at a charge of 0 misses being stable by 0.21 eV where it comes nearest. In that state the hole traps itself. It is shared by two O, which close from 2.77 to 2.44 Å and hold 43% and 35% of its orbital.", "With the Fermi level at the valence-band top, the formation energy is 1.48 eV at a charge of 0. By these runs that charge is never stable.", "O₂ is taken as no richer than at 1000 K and 1 bar, and all else is at 0 K. With the Fermi level less than 3.02 eV below the conduction-band bottom its energy is below zero, so it would form until it had pushed the Fermi level back.", "The level (+1/−1) lies inside r²SCAN's own valence band, and would leave the gap if it moved with that edge to HSE06's. This Li has no valence electron left to give once the defect's charge is −1, so at +1 the further holes are on the host's atoms. Only the nearest neighbours are listed, so longer bonds may be left out. In such a compound of Ti, HSE06's gap may be too wide as well as too narrow, and the levels' depths err with it. The edges' error also passes into the formation energies of charged states, and of those with a shallow or localised carrier."]}, "run_times": {"this_property": ["Our DFT code, r²SCAN single point (20 atoms, 36 k-points): 17 s on 4 vCPUs (AMD EPYC).", "Our DFT code, HSE06 single point with band energies (20 atoms, 24 k-points, bands at 5 k-points): 2.1 min on 16 vCPUs (AMD EPYC).", "Our DFT code, r²SCAN single point with band energies (20 atoms, 72 k-points, bands at 4 k-points): 25 s on 4 vCPUs (AMD EPYC).", "Our DFT code, r²SCAN DFPT Γ-point phonons, permittivity and Born charges with their ground state (20 atoms, 36 k-points, further k-points of its own for the field's response): 48 s on 16 vCPUs (AMD EPYC).", "pydefect, finite-size charge corrections, 13 runs: 2 to 3 s each on 4 vCPUs, summing to 27 s.", "Its runs, timed or not, include those on the perfect crystal, and any on an element, but not those behind its hull of competing phases."]}}